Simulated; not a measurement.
{"formula": "KGe2Cl6", "space_group": "C2/m", "property": "relaxed structure and formation energy", "method": {"name": "r²SCAN+rVV10", "program": "dft", "known_error": "On layered crystals in our tests, it missed measured formation enthalpies by 0.08 eV per atom and volumes by 1.9% on average. Its competing phases and elements may have used any of our builds. Put on one zero, their energies agreed within 0.13 meV per atom in nine of ten, but about one magnetic run in fifty ended in another state."}, "notes": ["A learned potential took the relaxation's first steps, and DFT finished it. No distortion of lower symmetry was looked for, except any that an order of spins or orbitals brings, so the crystal may be unstable against one.", "The hull is built from a list of measured and predicted phases of these elements, in the same method. Most of those were relaxed by a learned potential and then loosely by DFT, which in a few left the potential's cell as it was.", "The states at the Fermi level are averaged over about 0.1 eV.", "A label such as Cl1 counts that element's sites, in the structure's order.", "The formation energy is relative to bcc K, diamond Ge and Cl₂ molecules.", "Our list of phases has no other structure of this formula, so none was compared."], "caution": "Some of these results are doubtful; see the notes after them.", "values": {"formation_energy_eV_per_atom": -1.241, "energy_above_hull_meV_per_atom": 98, "cohesive_energy_eV_per_atom": 3.12, "band_gap_eV": 0.0, "states_at_fermi_level_per_eV_per_atom": 0.11, "unenhanced_sommerfeld_coefficient_mJ_per_K2_per_mol_of_atoms": 0.25, "density_g_per_cm3": 2.58, "volume_Å3_per_atom": 28.41, "magnetic_order": "none", "dimensions_of_bonding": 2, "is_polar": false, "nearest_neighbours_Å": {"Ge–Cl": 2.25, "K–Cl": 3.1}, "neighbours": {"K": "8 Cl (6 at 3.10 and 2 at 3.76 Å) [2 more Cl at 4.34 Å]", "Ge": "4 Cl (1 at 2.25, 1 at 2.28 and 2 at 2.48 Å) [GeCl₄, with angles of 97, 98, 99 and 155°]", "Cl1": "1 Ge at 2.25 Å and 1 K at 3.10 Å", "Cl2": "2 Ge at 2.48 Å (155° apart) and 1 K at 3.76 Å", "Cl3": "1 Ge at 2.28 Å and 2 K at 3.10 Å"}, "lowest_mixture_of_other_formulas": [{"formula": "KGeCl3", "space_group": "P2_1/m", "share_of_atoms": 0.556, "formation_energy_eV_per_atom": -1.544, "structure_is_by_analogy": true}, {"formula": "GeCl4", "space_group": "P2_1/c", "share_of_atoms": 0.417, "formation_energy_eV_per_atom": -1.155, "structure_is_from": "the Materials Project"}, {"formula": "Ge", "share_of_atoms": 0.028}], "energy_above_that_mixture_meV_per_atom": 98}, "structure": {"cell": {"a": 12.273, "b": 4.841, "c": 9.749, "beta": 117.99}, "sites": [["K", "2a", 0, 0, 0], ["Ge", "4i", 0.1888, 0, 0.6707], ["Cl", "4i", 0.0128, 0, 0.6898], ["Cl", "4i", 0.2976, 0, 0.3739], ["Cl", "4i", 0.324, 0, 0.9302]], "relaxed_in": "r²SCAN+rVV10", "before_relaxation": {"source": "a calculated one from the Alexandria database", "space_group": "C2/m", "cell": {"a": 12.838, "b": 4.872, "c": 10.383, "beta": 116.11}, "sites": [["K", "2a", 0, 0, 0], ["Ge", "4i", 0.1843, 0, 0.6674], ["Cl", "4i", 0.0197, 0, 0.698], ["Cl", "4i", 0.303, 0, 0.3818], ["Cl", "4i", 0.3205, 0, 0.9057]]}}, "notes_on_the_results": {"notes": ["Through its 4 Cl, Ge shares corners with 2 Ge (Ge–Cl–Ge 155°). That count leaves out K.", "The strongest bonds, judged by their lengths, form layers, and the shortest contact between those is Ge–Cl at 3.21 Å.", "No moments survive from a start with parallel spins.", "In our runs, under 1% of the halogen-rich crystals that began from a measured structure were metals without moments. So the real crystal may distort, split its valences or take moments, and have a gap, though HSE06 seldom opened one in such a metal's own structure."]}, "run_times": {"relaxation_and_ground_state": ["The learned potential PET-MAD, first guess at the structure, which DFT may not use (9 atoms): 12 s on 4 vCPUs (Intel Xeon).", "r²SCAN+rVV10 single point, 3 runs (9 atoms): from 11 s (36 k-points, spin-polarised) to 12 s (72 k-points, light settings) on 4 vCPUs (Intel Xeon), summing to 34 s.", "r²SCAN+rVV10 relaxation, 4 runs (9 atoms): from 11 s (180 k-points, 7 steps) to 28 s (144 k-points, spin-polarised, 9 steps) on 16 vCPUs, summing to 81 s.", "r²SCAN+rVV10 single point with band energies (9 atoms, 192 k-points, bands at 270 k-points): 24 s on 16 vCPUs (Intel Xeon).", "Together these used 31 vCPU-minutes."]}}